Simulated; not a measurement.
{"formula": "Nb12Al3Sb", "space_group": "Pmmm", "property": "Mössbauer parameters", "of": {"nucleus": "121Sb"}, "method": {"name": "r²SCAN", "program": "dft", "known_error": "In our tests its isomer shifts missed 16 measured ones by 0.5 mm/s on average, and its quadrupole couplings missed 83 measured ones of various elements, three of them Sb's, by 10% in the median."}, "notes": ["The parameters are for atoms at rest. Velocities are for the γ ray of 37.13 keV. The coupling is eQVzz, for the ground level's tabulated quadrupole moment Q of −543 mb (Stone, IAEA, INDC(NDS)-0833, 2021).", "The isomer shift is against InSb, from the density at the nucleus by a straight line that is fitted to the measured shifts of 16 sites. In our tests that line put InSb itself at +0.47 mm/s, and not at zero. How well it ranks similar crystals hasn't been tested.", "Spin–orbit coupling is left out, which can move the gradients at and beside Sb. In our tests it moved some heavy elements' by next to nothing, and Bi's in Bi₂Se₃ by over half."], "values": {"sites": {"Sb": {"isomer_shift_mm_per_s": 3.1, "quadrupole_coupling_mm_per_s": -0.96, "Vzz_1e21_V_per_m2": 2.19, "asymmetry": 0.07, "Vzz_axis": "along c"}}}, "structure": {"cell": {"a": 5.225, "b": 5.22, "c": 10.382}, "sites": [["Nb", "2i", 0.2602, 0, 0], ["Nb", "2j", 0.2407, 0, 0.5], ["Nb", "2r", 0, 0.5, 0.1213], ["Nb", "2r", 0, 0.5, 0.3696], ["Nb", "4v", 0.5, 0.2428, 0.2435], ["Al", "1f", 0.5, 0.5, 0], ["Al", "2q", 0, 0, 0.2511], ["Sb", "1h", 0.5, 0.5, 0.5]], "relaxed_in": "r²SCAN", "starting_structure": "a calculated one from the Alexandria database"}, "ground_state": {"method": "r²SCAN", "program": "dft", "energy_above_hull_meV_per_atom": 32, "magnetic_order": "none"}, "notes_on_the_results": {"notes": ["By Löwdin's projections, Sb's valence shell holds 1.35 s and 3.49 p electrons, of which the p orbital along the axis of Vzz holds 1.16 electrons, and the two across it 1.17 each on average. These counts move charge from anions to cations, so they compare only between sites with like neighbours, and to about 0.03 electron. In our tests an imbalance of under 0.2 electron followed the gradient poorly. In a few test crystals an s electron was worth about −19 mm/s of shift, and a p electron +1."]}, "run_times": {"this_property": ["r²SCAN single point with electric field gradients, 2 runs (16 atoms): 12 s (294 k-points) and 15 s (648 k-points) on 16 vCPUs (AMD EPYC).", "r²SCAN single point (16 atoms, 294 k-points): 18 s on 16 vCPUs (AMD EPYC).", "Together these used 12 vCPU-minutes."]}}